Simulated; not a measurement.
{"formula": "La3BeSbS7", "space_group": "P6_3", "property": "relaxed structure and formation energy", "method": {"name": "r²SCAN", "program": "dft", "known_error": "On compounds other than oxides and halides in our tests, it missed measured formation enthalpies by 0.06 eV per atom and volumes by 1.6% on average. Its competing phases and elements may have used one too. Put on one zero, their energies agreed within 0.13 meV per atom in nine of ten, but about one magnetic run in fifty ended in another state."}, "notes": ["A learned potential took the relaxation's first steps, and DFT finished it. No distortion of lower symmetry was looked for, except any that an order of spins or orbitals brings, so the crystal may be unstable against one.", "The values with spin–orbit coupling rest on a further run, with no atom moved. All the others leave it out.", "The hull is built from a list of measured and predicted phases of these elements, in the same method. Most of those were relaxed by a learned potential and then loosely by DFT, which in a few left the potential's cell as it was.", "A label such as S1 counts that element's sites, in the structure's order.", "Our list of phases has no other structure of this formula, so none was compared.", "The gap in r²SCAN is typically 20 to 30% too narrow, by our tests."], "values": {"formation_energy_eV_per_atom": -1.745, "energy_above_hull_meV_per_atom": 96, "cohesive_energy_eV_per_atom": 4.98, "band_gap_eV": 1.78, "gap_is_direct": true, "least_direct_gap_eV": 1.78, "density_g_per_cm3": 4.45, "volume_Å3_per_atom": 24.03, "magnetic_order": "none", "formation_energy_with_spin_orbit_eV_per_atom": -1.743, "band_gap_with_spin_orbit_eV": 1.76, "least_direct_gap_with_spin_orbit_eV": 1.76, "dimensions_of_bonding": 3, "is_polar": true, "nearest_neighbours_Å": {"Be–S": 2.14, "Sb–S": 2.51, "La–S": 2.8}, "neighbours": {"La": "7 S at 2.80 to 3.22 Å [1 more S at 3.82 Å]", "Be": "4 S (3 at 2.14 and 1 at 2.20 Å) [BeS₄ tetrahedron, angles 106 to 113°]", "Sb": "6 S (3 at 2.51 and 3 at 3.06 Å) and 2 Sb at 3.18 Å", "S1": "1 Be at 2.20 Å and 3 La at 2.90 Å", "S2": "2 Sb at 2.51 and 3.06 Å and 3 La (1 at 3.08, 1 at 3.09 and 1 at 3.22 Å)", "S3": "1 Be at 2.14 Å and 3 La (1 at 2.80, 1 at 2.96 and 1 at 3.02 Å)"}, "shortest_distances_of_other_pairs_Å": {"La–Be": 3.59, "La–Sb": 3.88}, "lowest_mixture_of_other_formulas": [{"formula": "La2S3", "space_group": "Pnma", "share_of_atoms": 0.556, "formation_energy_eV_per_atom": -2.517, "structure_is_from": "the Materials Project"}, {"formula": "LaSb3S6", "space_group": "P2_1/m", "share_of_atoms": 0.278, "formation_energy_eV_per_atom": -0.859, "structure_is_from": "OQMD"}, {"formula": "BeS", "space_group": "F-43m", "share_of_atoms": 0.167, "formation_energy_eV_per_atom": -1.222, "structure_is_from": "the Materials Project"}], "energy_above_that_mixture_meV_per_atom": 96}, "structure": {"cell": {"a": 10.232, "c": 6.36}, "sites": [["La", "6c", 0.143, 0.3977, 0], ["Be", "2b", "1/3", "2/3", 0.4124], ["Sb", "2a", 0, 0, 0.2383], ["S", "2b", "1/3", "2/3", 0.7576], ["S", "6c", 0.0973, 0.2521, 0.5632], ["S", "6c", 0.1142, 0.5917, 0.2822]], "relaxed_in": "r²SCAN", "before_relaxation": {"source": "a calculated one from the Materials Project", "space_group": "P6_3", "cell": {"a": 10.295, "c": 6.253}, "sites": [["La", "6c", 0.1369, 0.3963, 0], ["Be", "2b", "1/3", "2/3", 0.4138], ["Sb", "2a", 0, 0, 0.2435], ["S", "2b", "1/3", "2/3", 0.7611], ["S", "6c", 0.0879, 0.2506, 0.5402], ["S", "6c", 0.1164, 0.5963, 0.281]]}}, "notes_on_the_results": {"notes": ["Through its 7 S, La shares a face with 1 Sb, edges with 4 La, 1 Be and 1 Sb, and corners with 6 La, 2 Be and 1 Sb. Through its 4 S, Be shares edges with 3 La, and corners with 6 La. Through its 6 S, Sb shares faces with 3 La and 2 Sb, edges with 3 La, and corners with 3 La.", "The formation energy is relative to double hcp La, hcp Be, rhombohedral Sb and orthorhombic S₈.", "The relaxed crystal is itself among the listed phases, one from the Materials Project, and the Materials Project or the COD lists a sample in its space group.", "No moments survive from a start with parallel spins.", "The band gap is direct, at K."]}, "run_times": {"relaxation_and_ground_state": ["The learned potential PET-MAD, first guess at the structure, which DFT may not use (24 atoms): 11 s on 4 vCPUs (Intel Xeon).", "r²SCAN single point, 2 runs (24 atoms): 15 s (12 k-points) and 54 s (36 k-points, spin-polarised) on 4 vCPUs (AMD EPYC).", "r²SCAN single point (24 atoms, 96 k-points): 18 s on 16 vCPUs (AMD EPYC).", "r²SCAN relaxation (24 atoms, 36 k-points, 6 steps): 23 s on 16 vCPUs (AMD EPYC).", "r²SCAN single point with band energies, 2 runs (24 atoms, 36 k-points): 18 s (bands at 15 k-points) and 29 s (bands at 36 k-points) on 16 vCPUs (AMD EPYC).", "r²SCAN+SOC single point with band energies (24 atoms, 12 k-points, bands at 7 k-points): 32 s on 16 vCPUs (AMD EPYC).", "Together these used 37 vCPU-minutes."]}}